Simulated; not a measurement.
{"formula": "PbCo2(HPO3)3", "space_group": "Cm", "property": "lattice thermal conductivity", "of": {"temperature_K": 600}, "method": {"name": "the phonons' Boltzmann equation with three-phonon, four-phonon and isotope scattering but none by spins, and wave-like tunnelling between branches, on forces from r²SCAN+U", "program": "The DFT code, phono3py 4.13 and FourPhonon 1.3, with our own scripts for the force constants", "known_error": "In our tests near 300 K, some in PBEsol, crystals that were too anharmonic for this method or had imaginary modes came out at 0.3 to 4 times the measured value."}, "notes": ["The forces are those of the antiferromagnetic state that was calculated, at 0 K. Heat that the spins carry is left out, and so is their scattering of phonons. That scattering would lower the lattice's part, above all where the spins are disordered. In our test at 300 K, MnF₂, MnO and MnTe, and NiO and Fe₂O₃ with a U, came out at 0.7 to 1.4 times their measured conductivities, but Cr₂O₃ at 3.4 times.", "An element's sites are numbered in the order in which the structure lists them.", "Wavevectors q are in the reciprocal axes of the conventional cell.", "The vibrations are calculated without spin–orbit coupling, which can shift them with such heavy atoms.", "The remaining notes are on the crystal's structure and ground state.", "In our tests on oxides, the gap in r²SCAN with a U missed measured ones by 0.5 eV on average, and was about as often too wide as too narrow.", "r²SCAN+U can choose the wrong magnetic order, or give one to a crystal that really has none.", "With a U, an order of the d orbitals can distort a crystal far more than it really does."], "caution": "Some of these results are doubtful; see the notes after them.", "values": {"conductivity_W_per_m_K": null}, "structure": {"cell": {"a": 9.234, "b": 5.329, "c": 9.027, "beta": 110.12}, "sites": [["Pb", "2a", 0, 0, 0], ["Co", "2a", 0.1275, 0, 0.3847], ["Co", "2a", 0.2406, 0, 0.7239], ["H", "2a", 0.4787, 0, 0.436], ["H", "2a", 0.5508, 0, 0.6505], ["H", "2a", 0.7778, 0, 0.3373], ["P", "2a", 0.4241, 0, 0.2713], ["P", "2a", 0.6064, 0, 0.8148], ["P", "2a", 0.8325, 0, 0.5021], ["O", "2a", 0.0087, 0, 0.5531], ["O", "2a", 0.2484, 0, 0.2227], ["O", "2a", 0.4686, 0, 0.8719], ["O", "4b", 0.205, 0.2645, 0.8712], ["O", "4b", 0.2681, 0.2604, 0.5511], ["O", "4b", 0.4892, 0.2399, 0.2245]], "relaxed_in": "r²SCAN+U (U = 2.3 eV on Co)", "starting_structure": "a measured one from the Crystallography Open Database"}, "ground_state": {"method": "r²SCAN+U", "program": "dft", "energy_above_hull_meV_per_atom": 14, "magnetic_order": "antiferromagnetic"}, "notes_on_the_results": {"notes": ["Those differ slightly, which adds to the error of any difference between the runs, and can by itself fail a check.", "The conductivity isn't settled, since at 600 K the calculated widths of its phonons are on average 19.8% of their frequencies, counting none as over 100%, and we trust this perturbation theory only up to 8%. Without four-phonon scattering, whose calculated rates are unsure once they are so high, the mean width would be 10.5%. The fitted force constants give no imaginary phonon.", "The solution itself came to 1.10 W/(m K), as a mean over directions. That and the figures below may be far off, and count as no values. In our tests, crystals that were too anharmonic mostly came out at 0.4 to 0.9 times their measured conductivities, but CuI at 4 times. The force constants were fitted to the forces in 70 randomly displaced supercells, with Born charges found by perturbation theory with PBEsol+U, on the crystal as relaxed in that, with a U of 3.32 eV on Co.", "By direction, the solution came to 1.15 W/(m K) along a, 1.18 along b and 0.97 along c.", "The heat capacity is 2.91 MJ/(m³ K). In displacements as large as classical thermal motion's, the cubic forces are 20% of the harmonic ones. The strongest bonds set that figure, which says little of a loosely held atom. Over all the modes, most of which carry little heat, the phonons' widths are on average 19.8% of their frequencies, and would be 10.5% without four-phonon scattering. Four-phonon collisions make 40% of the scattering of those that carry the heat.", "Half of the heat is carried by phonons below 134 cm⁻¹, and nine tenths below 978, in a spectrum that reaches 2553 and whose widest gap runs from 1164 to 2512. Half is carried by free paths of over 0.53 nm, in modes that hold 5.0% of the heat capacity. Half is carried by phonons that are faster than 1.9 km/s, and half by those that live longer than 0.25 ps. These medians follow whichever modes still carry the heat, so more scattering can raise them.", "By frequency, in steps of 200 cm⁻¹ from zero, the shares of the heat are 65, 14, 4, 6, 1 and 9%. By branch, counted from the lowest at each wavevector, the first 6 carry 2, 13, 1, 4, 5 and 12%, and the other 48 together 63%.", "These are the 8 modes with the largest shares of the heat on this mesh of 350 wavevectors, each with its number of equivalent wavevectors, its frequency, speed and lifetime, and their joint share: branch 3 at q = (0, 0, 1/5), ×2, 33 cm⁻¹, 4.1 km/s, 0.72 ps, 1.0%; branch 2 at q = (0, 2/7, 1/5), ×4, 44 cm⁻¹, 2.0 km/s, 1.8 ps, 0.9%; branch 2 at q = (1/5, 2/7, −1/5), ×4, 42 cm⁻¹, 2.0 km/s, 1.8 ps, 0.9%; branch 6 at q = (1/5, 4/7, −2/5), ×4, 121 cm⁻¹, 3.5 km/s, 0.52 ps, 0.7%; branch 6 at q = (1/5, 0, 1/5), ×2, 71 cm⁻¹, 4.7 km/s, 0.56 ps, 0.7%; branch 4 at q = (1/5, 0, 0), ×2, 44 cm⁻¹, 4.3 km/s, 0.46 ps, 0.7%; branch 2 at q = (2/5, 1/7, −2/5), ×4, 47 cm⁻¹, 1.9 km/s, 1.6 ps, 0.7%; branch 1 at q = (0, 0, 1/5), ×2, 15 cm⁻¹, 2.0 km/s, 2.0 ps, 0.6%. The modes nearest Γ also stand for the longer waves that the mesh misses, so their shares, and those of the lowest frequencies, depend on the mesh. The four-phonon rates are sampled at random, so the lifetime and share of a mode that is scattered mostly that way can be far off.", "It would be 31% higher without four-phonon scattering, the same with one isotope of each element, and the same by relaxation times, which treat every collision as resisting the flow. Tunnelling between modes gives 79% of it, or 0.86 W/(m K), which is left out of the shares of the heat above. In grains of 100 nm, whose walls scatter every phonon, it is 1.09 W/(m K), or 99% as much. That includes 0.86 W/(m K) of tunnelling, which was calculated again with the walls' scattering added to the modes' widths. Of the heat in those grains, tunnelling aside, half is carried below 135 cm⁻¹ and nine tenths below 978, and the lowest three branches carry 16%. With tunnelling, the conductivity within such a grain is 1.15 W/(m K) along a, 1.18 along b and 0.97 along c. Tunnelling isn't calculated again for the mean values without four-phonon scattering and with one isotope of each element, but is held at 0.86 W/(m K).", "By the fitted force constants, the lowest optical mode at Γ is 39 cm⁻¹, with 80% of its kinetic energy on O (38% on O4 and 37% on O3) and 14% on Pb; and the lowest mode of the waves that double the cell, at q = (1, 0, 1/2), is 29 cm⁻¹, moving the atoms mostly along b, with 87% of its kinetic energy on Pb and 11% on O. Under 40 cm⁻¹ the fit can be off by tens of cm⁻¹, and can hide a weak instability. A mode can be low because its atoms are heavy, so these shares needn't show which atom is held most loosely.", "At 600 K its phonons are strongly damped. Heat then also shifts their frequencies, which is left out, and can change the value by a third or more. Hydrogen's zero-point motion is large, and its effect on the force constants is left out. In our test, r²SCAN gave LiH 1.5 times its measured conductivity, and NaH 3 times a pressed pellet's.", "A separate calculation of its harmonic spectrum, by frozen waves, found no imaginary mode at its own wavevectors.", "The remaining notes are on the crystal's structure and ground state.", "The crystal's structure is within 0.1 Å of space group R3m.", "The crystal's relaxation began in space group R3m with 18 atoms in the primitive cell, and didn't keep that symmetry.", "The lowest calculated mixture of competing phases rests on the fitted energy of Co, with which that metal's compounds are usually off by 0.1 eV for each of its atoms, and seldom by over 0.3. Alloys and other metal-rich compounds of Co are left out in r²SCAN+U, and one of them might lower the mixture."]}, "run_times": {"this_property": ["Drawing of randomly displaced supercells: 5 s on 4 vCPUs (AMD EPYC).", "r²SCAN+U single point, with its SCF unconverged, 8 runs (spin-polarised): from 17 min (144 atoms, 4 k-points) to 89 min (180 atoms, 6 k-points) on 16 vCPUs (AMD EPYC), summing to 4.2 h.", "r²SCAN+U single point, 8 runs (spin-polarised): from 27 min (180 atoms, 2 k-points) to 53 min (180 atoms, 4 k-points) on 32 vCPUs, summing to 5.3 h.", "r²SCAN+U single point, 2 runs (spin-polarised): 13 min (108 atoms, 2 k-points) and 17 min (180 atoms, 1 k-point) on 16 vCPUs (AMD EPYC).", "r²SCAN+U single point, 63 runs (spin-polarised): from 34 s (108 atoms, 2 k-points) to 15 min (180 atoms, 6 k-points) on 16 vCPUs (AMD EPYC), summing to 4.1 h.", "r²SCAN+U single point (144 atoms, 3 k-points, spin-polarised): 2.8 min on 32 vCPUs (AMD EPYC).", "PBEsol+U single point, 2 runs (36 atoms, 24 k-points, spin-polarised): 40 to 42 s each on 4 vCPUs (AMD EPYC).", "PBEsol+U search for the lowest filling of the orbitals (36 atoms, 9 k-points, spin-polarised, light settings): 95 s on 4 vCPUs (AMD EPYC).", "PBEsol+U relaxation, 2 runs (36 atoms, spin-polarised): 61 s (108 k-points, 2 steps) and 73 s (24 k-points, 9 steps) on 16 vCPUs (AMD EPYC).", "PBEsol+U single point with band energies, 2 runs (36 atoms, 108 k-points, spin-polarised): 56 s (bands at 24 k-points) and 64 s (bands at 44 k-points) on 16 vCPUs (AMD EPYC).", "PBEsol+U DFPT permittivity and Born charges with their ground state (36 atoms, 36 k-points, 48-point k-mesh for the field's response in a reduced basis, spin-polarised): 9.2 min on 16 vCPUs (AMD EPYC).", "phono3py and FourPhonon, phonon Boltzmann transport with three-phonon scattering and randomly sampled four-phonon processes, after a fit of force constants to given forces (18 atoms, 350 three-phonon q-points): 13 min on 16 vCPUs (AMD EPYC).", "Together these used 320 vCPU-hours."]}}